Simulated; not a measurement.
{"formula": "BaMgZnGa", "space_group": "R3m", "property": "relaxed structure and formation energy", "method": {"name": "r²SCAN", "program": "dft", "known_error": "On alloys and other crystals with few anions or none in our tests, it missed measured formation enthalpies by 0.05 eV per atom and volumes by 1.5% on average. Its competing phases and elements may have used any of our builds. Put on one zero, their energies agreed within 0.13 meV per atom in nine of ten, but about one magnetic run in fifty ended in another state."}, "notes": ["A learned potential took the relaxation's first steps, and DFT finished it. No distortion of lower symmetry was looked for, except any that an order of spins or orbitals brings, so the crystal may be unstable against one.", "The hull is built from a list of measured and predicted phases of these elements, in the same method. Most of those were relaxed by a learned potential and then loosely by DFT, which in a few left the potential's cell as it was.", "The states at the Fermi level are averaged over about 0.1 eV.", "Our list of phases has no other structure of this formula, so none was compared."], "caution": "Some of these results are doubtful; see the notes after them.", "values": {"formation_energy_eV_per_atom": -0.248, "energy_above_hull_meV_per_atom": 94, "cohesive_energy_eV_per_atom": 2.26, "band_gap_eV": 0.0, "states_at_fermi_level_per_eV_per_atom": 0.66, "unenhanced_sommerfeld_coefficient_mJ_per_K2_per_mol_of_atoms": 1.55, "density_g_per_cm3": 4.42, "volume_Å3_per_atom": 27.85, "magnetic_order": "ferromagnetic", "kind_of_order_is_decided_in_this_method": false, "net_moment_μB_per_formula_unit": 0.51, "dimensions_of_bonding": 3, "is_polar": true, "nearest_neighbours_Å": {"Mg–Zn": 2.72, "Mg–Ga": 2.74, "Ba–Zn": 3.52}, "neighbours": {"Ba": "4 Zn (1 at 3.52 and 3 at 3.65 Å), 4 Ga (3 at 3.57 and 1 at 3.64 Å) and 6 Mg (3 at 4.01 and 3 at 4.03 Å)", "Mg": "3 Zn at 2.72 Å, 3 Ga at 2.74 Å and 6 Ba (3 at 4.01 and 3 at 4.03 Å)", "Zn": "3 Mg at 2.72 Å, 3 Ga at 2.91 Å and 4 Ba (1 at 3.52 and 3 at 3.65 Å)", "Ga": "3 Mg at 2.74 Å, 3 Zn at 2.91 Å and 4 Ba (3 at 3.57 and 1 at 3.64 Å)"}, "lowest_mixture_of_other_formulas": [{"formula": "BaMgGa", "space_group": "P4/nmm", "share_of_atoms": 0.45, "formation_energy_eV_per_atom": -0.372, "structure_is_from": "OQMD"}, {"formula": "BaZn5", "space_group": "Cmcm", "share_of_atoms": 0.3, "formation_energy_eV_per_atom": -0.26, "structure_is_from": "the Materials Project"}, {"formula": "BaMg2Ga2", "space_group": "I4/mmm", "share_of_atoms": 0.25, "formation_energy_eV_per_atom": -0.389, "structure_is_from": "OQMD"}], "energy_above_that_mixture_meV_per_atom": 94}, "structure": {"cell": {"a": 4.626, "c": 18.031}, "sites": [["Ba", "3a", 0, 0, 0], ["Mg", "3a", 0, 0, 0.4995], ["Zn", "3a", 0, 0, 0.1951], ["Ga", "3a", 0, 0, 0.7979]], "relaxed_in": "r²SCAN", "before_relaxation": {"source": "a calculated one from the Alexandria database", "space_group": "R3m", "cell": {"a": 4.685, "c": 17.913}, "sites": [["Ba", "3a", 0, 0, 0], ["Mg", "3a", 0, 0, 0.5003], ["Zn", "3a", 0, 0, 0.198], ["Ga", "3a", 0, 0, 0.7956]]}}, "notes_on_the_results": {"notes": ["The formation energy is relative to bcc Ba, hcp Mg, hcp Zn and α-Ga.", "The magnetic order is undecided, since no order with opposed spins was tried. DFT often gives a metal weak moments that the real one lacks, so this one's may not be real."]}, "run_times": {"relaxation_and_ground_state": ["The learned potential PET-MAD, first guess at the structure, which DFT may not use (4 atoms): 12 s on 4 vCPUs (Intel Xeon).", "r²SCAN single point, 4 runs (4 atoms): from 9 s (320 k-points, light settings) to 16 s (320 k-points, spin-polarised, light settings) on 4 vCPUs, summing to 46 s.", "r²SCAN relaxation (4 atoms, 320 k-points, spin-polarised, 5 steps): 46 s on 4 vCPUs (Intel Xeon).", "r²SCAN relaxation (4 atoms, 2,646 k-points, spin-polarised, 5 steps): 47 s on 16 vCPUs (AMD EPYC).", "r²SCAN single point with band energies (4 atoms, 2,646 k-points, bands at 208 k-points, spin-polarised): 31 s on 16 vCPUs (AMD EPYC).", "Together these used 28 vCPU-minutes."]}}